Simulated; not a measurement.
{"formula": "InGaAlSb3", "space_group": "Imm2", "property": "refractive index and optical absorption", "method": {"name": "r²SCAN+rVV10 by independent particles, moved to HSE06's gap, without excitons, local fields, phonons or spin–orbit coupling", "program": "dft", "known_error": "In our tests on 54 crystals with direct gaps over 1.2 eV, it missed the refractive index measured below the gap by 3% on average, while Abbe numbers were about a quarter too high, and absorption near the edge was often only half the measured."}, "notes": ["If p, d or f levels of Sb form a band edge, spin–orbit coupling mixes them, which can shrink the spread between polarisations.", "The remaining notes are on the crystal's structure and ground state.", "Without spin–orbit coupling, a narrow gap in r²SCAN+rVV10 of a compound of Sb, Te, Hg or Tl can be too wide as well as too narrow.", "With spin–orbit coupling a gap in r²SCAN+rVV10 is usually too narrow, so it needn't be nearer the real one than the gap without."], "caution": "Some of these results are doubtful; see the notes after them.", "structure": {"cell": {"a": 4.417, "b": 4.425, "c": 18.831}, "sites": [["In", "2a", 0, 0, 0], ["Ga", "2a", 0, 0, 0.3306], ["Al", "2a", 0, 0, 0.6705], ["Sb", "2b", 0, 0.5, 0.2509], ["Sb", "2b", 0, 0.5, 0.5911], ["Sb", "2b", 0, 0.5, 0.9095]], "relaxed_in": "r²SCAN+rVV10", "starting_structure": "a calculated one from the Materials Project"}, "values": {"refractive_index_at_long_wavelengths": 3.5, "electronic_permittivity": 12.3, "refractive_index_at_589_nm": 4.43, "refractive_index_at_589_nm_by_polarisation": {"along a": 4.22, "along b": 4.36, "along c": 4.68}, "birefringence_at_long_wavelengths": 0.007, "birefringence_at_589_nm": 0.46, "abbe_number": null, "onset_of_direct_absorption_at_1_per_μm_eV": 1.07, "onset_above_band_gap_eV": 0.12, "onset_of_direct_absorption_at_10_per_μm_eV": 1.96, "direct_absorption_at_589_nm_per_μm": 20, "efficiency_of_an_ideal_solar_cell_0.5_μm_thick_by_direct_absorption_percent": 27.2}, "ground_state": {"method": "r²SCAN+rVV10", "program": "dft", "energy_above_hull_meV_per_atom": 13, "magnetic_order": "none"}, "notes_on_the_results": {"notes": ["Every transition is moved up by 0.32 eV, which makes the least direct gap 0.95 eV, as in HSE06. That is also its band gap.", "The transition across r²SCAN+rVV10's least direct gap, at Γ, is allowed: its Kane energy 2|p|²/m is 8.0 eV, as a mean over polarisations (13 along a, 12 along b and 0.00 along c). That is summed over the 2 transitions within about 0.03 eV of the lowest. Another strong transition lies only 0.12 eV higher, and isn't counted.", "Some polarisation reaches 1 per μm at 1.02 eV, and at 1.14 eV all of them do, a spread of 0.11 eV. By axis, it is first reached at 1.03 eV along a, 1.02 eV along b and 1.14 eV along c.", "Up to 8 eV, the mean ε₂, smoothed, has a peak of 26 at 4.1 eV.", "Light of 589 nm lies above the direct gap, so the index there is the real part of a complex one, which we haven't tested and which can change fast with the wavelength. The mean index doesn't rise from 656 nm to 486, where it is 4.35 and 4.14, so it has no Abbe number.", "Sunlight (AM1.5G) offers 50.9 mA/cm² above the band gap of 0.95 eV, of which a film 500 nm thick on a mirror, with no reflection at its front, absorbs 44.6. With only the radiative loss of a perfect absorber with that gap, a film's efficiency would be 27.2%.", "Spin–orbit coupling, which is left out, narrows the least direct gap by 0.24 eV, and may move the onsets by as much.", "The onsets share the error of HSE06's gap. In our tests on 27 semiconductors to which it gave under 1 eV, HSE06 missed the measured gap by 0.2 eV on average."]}, "run_times": {"this_property": ["HSE06 single point with band energies (6 atoms, 72 k-points, bands at 2 k-points): 66 s on 16 vCPUs (Intel Xeon).", "r²SCAN+rVV10 single point with independent-particle optics, 2 runs (6 atoms, 240 k-points): 20 s (1 k-point for the optics, 11 empty bands) and 2.4 min (33 empty bands) on 4 vCPUs (AMD EPYC).", "Together these used 28 vCPU-minutes."]}}